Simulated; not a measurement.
{"formula": "MgAg2Ga5", "space_group": "Pbam", "property": "electric field gradients and quadrupole couplings", "method": {"name": "r²SCAN", "program": "dft", "known_error": "In our tests on 74 crystals, 83 quadrupole couplings of various elements lay typically 10% from the measured ones, and within 25% four times in five, though small ones can be far off."}, "notes": ["The gradients are for atoms at rest. Vzz is the tensor's principal value of largest size. A coupling is the size of eQVzz/h, for the isotope's tabulated quadrupole moment Q (Stone, IAEA, INDC(NDS)-0833, 2021). A site's number counts its element's sites in the structure's order."], "caution": "Some of these results are doubtful; see the notes after them.", "values": {"sites": {"Mg": {"Vzz_1e21_V_per_m2": -1.5, "asymmetry": 0.41, "isotope": "25Mg", "quadrupole_coupling_size_MHz": 7.24, "highest_NQR_line_MHz": 2.1}, "Ag": {"Vzz_1e21_V_per_m2": -4.75, "asymmetry": 0.28}, "Ga1": {"Vzz_1e21_V_per_m2": -8.81, "asymmetry": 0.41, "Vzz_axis": "along a (towards a neighbouring Mg)", "isotope": "69Ga", "quadrupole_coupling_size_MHz": 36.4, "highest_NQR_line_MHz": 18.7}, "Ga2": {"Vzz_1e21_V_per_m2": 2.6, "asymmetry": 0.95, "Vzz_axis": "along b", "isotope": "69Ga", "quadrupole_coupling_size_MHz": 10.8, "highest_NQR_line_MHz": 6.13}, "Ga3": {"Vzz_1e21_V_per_m2": -6.11, "asymmetry": 0.9, "Vzz_axis": "towards a neighbouring Ag", "isotope": "69Ga", "quadrupole_coupling_size_MHz": 25.3, "highest_NQR_line_MHz": 14.2}}}, "structure": {"cell": {"a": 5.441, "b": 13.222, "c": 3.957}, "sites": [["Mg", "2a", 0, 0, 0], ["Ag", "4h", 0.2394, 0.1263, 0.5], ["Ga", "2c", 0, 0.5, 0], ["Ga", "4g", 0.0003, 0.2472, 0], ["Ga", "4h", 0.2357, 0.3738, 0.5]], "relaxed_in": "r²SCAN", "starting_structure": "a calculated one from the Alexandria database"}, "ground_state": {"method": "r²SCAN", "program": "dft", "energy_above_hull_meV_per_atom": 108, "magnetic_order": "none"}, "notes_on_the_results": {"notes": ["At Ga2, a coarser mesh of k-points changes the gradient by 5%.", "By Löwdin's projections, Ga1's p orbital along the axis of Vzz holds 1.03 electrons, and the two across it 0.67 each on average; Ga2's p orbital along the axis of Vzz holds 0.70 electrons, and the two across it 0.70 each on average; Ga3's p orbital along the axis of Vzz holds 0.91 electrons, and the two across it 0.68 each on average. These counts move charge from anions to cations, so they compare only between sites with like neighbours, and to about 0.03 electron. In our tests such counts followed large changes of a gradient, but not always those of about 10%.", "At Mg and Ag, a coarser mesh of k-points may change the gradient by up to a quarter, or by 0.04 × 10²¹ V/m² where it is small.", "Where the asymmetry is near 1, Vzz's sign and axis say little."]}, "run_times": {"this_property": ["r²SCAN single point with electric field gradients, 2 runs (16 atoms): 22 s (300 k-points) and 32 s (672 k-points) on 16 vCPUs (Intel Xeon).", "r²SCAN single point (16 atoms, 324 k-points): 37 s on 16 vCPUs (Intel Xeon).", "Together these used 24 vCPU-minutes."]}}